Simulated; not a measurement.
{"formula": "RbLiBeCl4", "space_group": "P2_1/m", "property": "orbital make-up of the electronic states", "method": {"name": "r²SCAN, with Löwdin's projections of the states", "program": "our DFT code", "known_error": "In our tests on 61 crystals, our DFT code and VASP agreed within 0.05 eV on a centre and 1 point on a share nine times in ten, but another choice of orbitals often changes a share by 10 to 60% of itself, and typically moves a centre by 0.1 eV, or by 0.3 for an early metal's d and 0.7 for a metal's p."}, "notes": ["Our DFT code projects the states on free atoms' orbitals, made orthogonal by Löwdin's method, and our own script averages over energy, so counts and shares are approximate.", "A shell's centre is the mean energy of the middle 80% of its filled states, over all its element's atoms, and its marks are the means around their 10% and 90% points. Its count includes its share of the bonds, so a formally empty shell has one too.", "Energies are from the valence-band top, and states are counted down to −17 eV. A shell may have gaps between its marks, so its centre is a mean and needn't be a level. Weight in a distant band can pull a mark far out, and the centre too.", "The shares of the highest filled and the lowest empty state are means over any states that are degenerate with them. Those within 0.3 eV can differ, since a flatter band nearby can outweigh that state.", "These states are calculated without spin–orbit coupling, which would split Rb 4p.", "The remaining notes are on the crystal's structure and ground state.", "The gap of a halide in r²SCAN is typically 25 to 35% too narrow, by our tests."], "caution": "Some of these results are doubtful; see the notes after them.", "values": {"filled_shells": {"Rb 4p": {"electrons_per_atom": 6.0, "centre_eV": -9.1, "lower_mark_eV": -9.1, "upper_mark_eV": -9.1}, "Cl 3p": {"electrons_per_atom": 5.5, "centre_eV": -1.78, "lower_mark_eV": -3.5, "upper_mark_eV": -0.8}}, "shares_within_0.3_eV_of_the_valence_band_top_percent": {"Cl 3p": 99, "the rest": 1}, "shares_within_0.3_eV_of_the_conduction_band_bottom_percent": {"Cl 3p": 2, "the rest": 98}, "shares_of_the_highest_filled_state_percent": {"Cl 3p": 100}, "shares_of_the_lowest_empty_state_percent": {"the rest": 100}}, "structure": {"cell": {"a": 5.612, "b": 6.865, "c": 8.898, "beta": 106.58}, "sites": [["Rb", "2e", 0.2304, 0.25, 0.3839], ["Li", "2e", 0.6256, 0.25, 0.9989], ["Be", "2e", 0.1286, 0.25, 0.7947], ["Cl", "2e", 0.0444, 0.25, 0.9983], ["Cl", "2e", 0.8353, 0.25, 0.6041], ["Cl", "4f", 0.3535, 0.0132, 0.7922]], "relaxed_in": "r²SCAN", "starting_structure": "a calculated one from the Alexandria database"}, "ground_state": {"method": "r²SCAN", "program": "our DFT code", "energy_above_hull_meV_per_atom": 20, "magnetic_order": "none"}, "notes_on_the_results": {"notes": ["The highest energy at which Rb 4p holds most of the states is −9.06 eV, and the next band begins 4.70 eV above that.", "The rest of the states lies in shells that aren't named, such as most elements' outer s, or in no orbital, as between the atoms. At the conduction-band bottom it is so large that the named shells are a poor description. Most metals' empty p shells aren't projected on, so their neighbours' counts and shares take in part of that weight."]}, "run_times": {"this_property": ["Our DFT code, r²SCAN single point with density of states (14 atoms, 60 k-points, 616-point k-mesh for the density of states): 21 s on 16 vCPUs (Intel Xeon)."]}}